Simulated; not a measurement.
{"formula": "LaAcCuO4", "space_group": "I4mm", "property": "magnetic ground state among collinear orders", "method": {"name": "r²SCAN", "program": "dft", "known_error": "On insulators without a U in our tests, it told rightly whether a magnet has a net moment or is an antiferromagnet in 124 of 135, missed measured ordered moments by 0.4 μB on average, and gave an order to 9 of 22 that really have none."}, "notes": ["The moments are spins alone, and a site's is that within a sphere whose radius is about 0.4 of its atom's shortest bond.", "The values with spin–orbit coupling rest on a further run, with no atom moved and the spins started along c. All the others leave it out."], "caution": "Some of these results are doubtful; see the notes after them.", "values": {"magnetic_order": "antiferromagnetic", "kind_of_order_is_decided_in_this_method": true, "net_moment_μB_per_formula_unit": 0.0, "site_moments_μB": {"Cu": [0.5, -0.5]}, "with_spin_orbit": {"sizes_of_spin_moments_μB": {"Cu": 0.5}}, "without_it_on_the_same_k_points": {"sizes_of_spin_moments_μB": {"Cu": 0.5}}, "list_of_orders": [{"order": "the ground state's order (spins opposed in all of the Cu–Cu pairs at 3.81 Å and half at 7.29 Å)", "energy_meV_per_magnetic_atom": -94}, {"order": "spins opposed in none of the Cu–Cu pairs at 3.81 Å and all at 7.29 Å (0.2 μB on Cu)", "energy_meV_per_magnetic_atom": -1.9}, {"order": "parallel spins (0.2 μB on Cu)", "energy_meV_per_magnetic_atom": -1.7}, {"order": "no moments", "energy_meV_per_magnetic_atom": 0}]}, "structure": {"cell": {"a": 3.811, "c": 13.521}, "sites": [["La", "2a", 0, 0, 0], ["Cu", "2a", 0, 0, 0.3693], ["Ac", "2a", 0, 0, 0.7234], ["O", "2a", 0, 0, 0.1752], ["O", "2a", 0, 0, 0.5425], ["O", "4b", 0, 0.5, 0.3661]], "relaxed_in": "r²SCAN", "starting_structure": "a calculated one from the Alexandria database"}, "ground_state": {"method": "r²SCAN", "program": "dft", "energy_above_hull_meV_per_atom": 17}, "notes_on_the_results": {"notes": ["By their coarse meshes of k-points, the list's energies can be several meV off.", "Spins are opposed in all of the Cu–Cu pairs at 3.81 Å and in none at 5.39 Å. The spins form alternating (110) layers, 2.7 Å apart. The pairs that O bridges at over 140° are Cu–O–Cu at 3.81 Å (177°), all opposed.", "This is the lowest state found from seven collinear starts. The list's distances and energies, per Cu, are from rougher runs with fewer k-points, on the structure relaxed from parallel spins. With the two compared states relaxed and with the full k-points, this state lies 97 meV per Cu below the state without moments. In the list, the states at −1.9, −1.7 and 0 are metals.", "Without a U, the gap in r²SCAN of a compound with moments on an open d shell can be several times too narrow."]}}